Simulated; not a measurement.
{"formula": "SrNi3(CO3)4", "space_group": "R32", "property": "magnetic ordering temperature, exchange couplings and magnons", "method": {"name": "r²SCAN+U (U = 2.4 eV on Ni) fit to collinear orders' energies, with a classical Monte Carlo", "program": "The DFT code and UppASD 6.0.2", "known_error": "On oxides and fluorides with a U it was mostly too low, and came within a quarter of the measured ordering temperature for 7 of 9 in our first test but only 1 of 11 in a second, where it gave 0.1 to 2 times the measured one, and it was far too high for a ferromagnetic iodide."}, "notes": ["These values belong to the calculated collinear order, which may well not be the real one, and another order would have others.", "The couplings are from the energies of collinear orders, with the relaxed crystal held. 14 runs were made, in cells of up to 40 atoms. The k-meshes have 24 to 54 points.", "The model leaves out anisotropy, which can hold a collinear order against a small gain.", "The Curie–Weiss temperature is much rougher than an ordering temperature, and can have the wrong sign where couplings compete.", "A coupling's neighbours are the number of such pairs that an atom of its first site has, on average.", "With the same couplings, quantum spins S would have mean-field and Curie–Weiss temperatures (S + 1)/S times as large as these classical ones.", "With a U the couplings and magnons may still be too strong. Classical spins order too low, which can hide that in the temperature.", "The remaining notes are on the crystal's structure and ground state.", "In our tests on oxides of divalent Mn or Ni, the gap in r²SCAN with a U was mostly too narrow, by up to 1.8 eV.", "r²SCAN+U can choose the wrong magnetic order, or give one to a crystal that really has none."], "caution": "Some of these results are doubtful; see the notes after them.", "structure": {"cell": {"a": 9.537, "c": 7.835}, "sites": [["Sr", "3a", 0, 0, 0], ["Ni", "9d", 0.5462, 0, 0], ["C", "3b", 0, 0, 0.5], ["C", "9e", 0.4515, 0, 0.5], ["O", "9e", 0.588, 0, 0.5], ["O", "9e", 0.8648, 0, 0.5], ["O", "18f", 0.0123, 0.2118, 0.1899]], "relaxed_in": "r²SCAN+U (U = 2.4 eV on Ni)", "starting_structure": "a calculated one from the Alexandria database"}, "values": {"curie_temperature_K": null, "mean_field_temperature_K": null, "curie_weiss_temperature_K": 1.4, "model_keeps_the_order": false, "magnon_bandwidth_meV": null, "mean_spins_with_what_they_induce_μB": {"Ni": 2.0}, "chief_couplings": [{"pair": "Ni–Ni", "distance_Å": 3.28, "neighbours": 2, "spins": "67% opposed", "J_meV": -0.43}, {"pair": "Ni–Ni", "distance_Å": 4.38, "neighbours": 2, "spins": "67% opposed", "J_meV": -0.23}, {"pair": "Ni–Ni", "distance_Å": 4.83, "neighbours": 4, "spins": "67% opposed", "J_meV": 0.19}, {"pair": "Ni–Ni", "distance_Å": 6.09, "neighbours": 2, "spins": "parallel", "J_meV": 0.34}, {"pair": "Ni–Ni", "distance_Å": 6.09, "neighbours": 4, "spins": "parallel", "J_meV": 0.07}]}, "ground_state": {"method": "r²SCAN+U", "program": "dft", "energy_above_hull_meV_per_atom": 37, "magnetic_order": "ferrimagnetic", "kind_of_order_is_decided_in_this_method": false}, "notes_on_the_results": {"notes": ["They are fitted to E = −Σ J e·e over pairs of unit vectors, so a positive J favours parallel spins. There are 7 couplings, out to 6.3 Å, which take in those of longer bonds. Of the couplings, 2 are too small to tell from none, and taken as none. The fit misses the energies by 0.02 meV per spin, where those energies span 1.4 meV per spin.", "All of one atom's couplings add up to: Ni +1.15 meV. In such a sum each counts as positive where it favours this order. In the model, parallel spins lie 0.39 meV per spin above this order, with the structure held.", "Cooled in UppASD, the model ends in a spiral or canted state, 0.06 meV per spin below this order. That gain is 10.0% of the cooled state's energy. In that state the Ni–Ni pairs at 3.28 Å that are parallel in this order have a mean cosine of −0.64, and the Ni–Ni pairs at 4.83 Å that are parallel in this order have a mean cosine of −0.54.", "In a classical Monte Carlo (UppASD) the cooled state orders at 1.9 K, against 4.9 K in mean field. Since that state isn't the collinear order that was calculated, neither of its temperatures is given as a value. In a ferrimagnet the Curie–Weiss temperature describes only the susceptibility far above the transition, and says little about the transition itself.", "The remaining notes are on the crystal's structure and ground state.", "The magnetic order is undecided, since the lowest states are too close to rank with confidence.", "The gap depends on the order: in r²SCAN+U and on the same k-points, another state, with opposed spins and no net moment, has a gap that is 0.06 eV wider."]}, "run_times": {"this_property": ["r²SCAN+U single point, 4 runs (spin-polarised): from 23 s (20 atoms, 54 k-points) to 43 s (40 atoms, 3×3×3 k-mesh) on 4 vCPUs (AMD EPYC), summing to 2.3 min.", "r²SCAN+U single point, 10 runs (40 atoms, spin-polarised): from 14 s to 28 s (both of those: 24 k-points) on 16 vCPUs (AMD EPYC), summing to 3.4 min.", "UppASD, classical Heisenberg Monte Carlo temperature scan with the model's ground state (3 spins and 21 couplings per cell, supercells of some thousands of spins): 4.2 min on 16 vCPUs (AMD EPYC).", "Together these used 2.2 vCPU-hours."]}}